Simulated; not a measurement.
{"formula": "Sc3Zr3Al2", "space_group": "Pmmm", "property": "magnetic ground state among collinear orders", "method": {"name": "r²SCAN", "program": "dft", "known_error": "On metals with no moment on V to Ni or in an f shell in our tests, it told rightly whether a magnet has a net moment or is an antiferromagnet in 4 of 7, gave moments to 7 of 18 that have no magnetic order, and made weak magnets' moments several times too large. Its competing phases and elements may have used any of our builds. Put on one zero, their energies agreed within 0.13 meV per atom in nine of ten, but about one magnetic run in fifty ended in another state."}, "notes": ["The moments are spins alone, and a site's is that within a sphere whose radius is about 0.4 of its atom's shortest bond.", "A label such as Sc1 counts that element's sites, in the structure's order."], "caution": "Some of these results are doubtful; see the notes after them.", "values": {"magnetic_order": "antiferromagnetic", "kind_of_order_is_decided_in_this_method": false, "net_moment_μB_per_formula_unit": 0.0, "site_moments_μB": {"Sc1": [0.17, -0.17], "Sc2": [0.25, -0.25], "Zr2": [0.5, -0.5]}, "list_of_orders": [{"order": "the ground state's order (spins opposed in none of the Zr2–Zr2 pairs at 4.37 Å, 1/6 of the Sc2–Sc2 pairs at 4.39 Å and none of the Zr2–Zr2 pairs at 4.41 Å)", "energy_meV_per_magnetic_atom": -2.8}, {"order": "spins opposed in 1/3 of the Sc2–Sc2 pairs at 4.39 Å (no moment on Zr)", "energy_meV_per_magnetic_atom": -1.8}, {"order": "parallel spins (0.1 μB on Sc and 0.2 to 0.5 μB on Zr)", "energy_meV_per_magnetic_atom": 0}]}, "structure": {"cell": {"a": 4.373, "b": 4.412, "c": 8.78}, "sites": [["Sc", "1a", 0, 0, 0], ["Sc", "2s", 0.5, 0, 0.2496], ["Zr", "1c", 0, 0, 0.5], ["Zr", "1f", 0.5, 0.5, 0], ["Zr", "1h", 0.5, 0.5, 0.5], ["Al", "2r", 0, 0.5, 0.2509]], "relaxed_in": "r²SCAN", "starting_structure": "a calculated one from the Alexandria database"}, "ground_state": {"method": "r²SCAN", "program": "dft", "energy_above_hull_meV_per_atom": 37}, "notes_on_the_results": {"notes": ["By their coarse meshes of k-points, the list's energies can be several meV off.", "The magnetic order is undecided, since the lowest states are too close to rank with confidence. One of them has a net moment of 1.3 μB per formula unit, and the values are for another. Spins are parallel out to 4.37 Å, and opposed in 1/6 of the Sc2–Sc2 pairs at 4.39 Å and in none of the Zr2–Zr2 pairs at 4.41 Å. That leaves out the Sc atoms with smaller moments. The spins form (001) layers 2.2 to 4.4 Å apart, three up and three down. DFT often gives a metal weak moments that the real one lacks, so this one's may not be real.", "This is the lowest state found from 16 collinear starts. The list's distances and energies, per magnetic atom, are from rougher runs with fewer k-points, on the structure relaxed from parallel spins. With the full k-points, and relaxed only where that promised a gain, this state lies 3.6 meV per magnetic atom below parallel spins. Relaxing this order promised next to no gain, so its structure is the one to which the parallel start relaxed. The list leaves out further states, from +1.9 up. The atoms that count as magnetic here are 2/3 of the Sc and 1/3 of the Zr."]}}